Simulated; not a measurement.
{"formula": "ErPuI6", "space_group": "R-3", "property": "electric field gradients and quadrupole couplings", "method": {"name": "r²SCAN+rVV10", "program": "our DFT code", "known_error": "In our tests on 74 crystals, none a known magnet or with a U, 83 quadrupole couplings lay typically 10% from the measured ones, but small ones can be far off, and in four salts with nearly degenerate d orbitals Fe's Mössbauer splittings were mostly 1.6 to 3 times too large."}, "notes": ["The gradients are for atoms at rest. Vzz is the tensor's principal value of largest size. A coupling is the size of eQVzz/h, for the isotope's tabulated quadrupole moment Q (Stone, IAEA, INDC(NDS)-0833, 2021).", "Spin–orbit coupling is left out, which can move the gradients at and beside Pu and I. In our tests it moved some heavy elements' by next to nothing, and Bi's in Bi₂Se₃ by over half.", "Any hyperfine field from the 4f moments of Er is left out.", "The remaining notes are on the crystal's structure and ground state.", "Er is calculated as trivalent, with its 4f electrons held in the core, so their moment and levels are left out. Its PAW file is pslibrary's, regenerated with an added f projector that was set by agreement with VASP.", "A partly filled 5f shell has several states in r²SCAN, and a calculation can end in one that is up to 0.1 eV per atom above the lowest, with another gap and another ranking of the magnetic orders.", "r²SCAN puts the filled 5f levels of plutonium too high and the empty ones too low, so the real gap may be much wider than r²SCAN's, as it was by 1.5 to 2 eV in our tests of three dioxides.", "The ground state leaves out spin–orbit coupling, which may narrow its gap.", "r²SCAN+rVV10 can choose the wrong magnetic order, or give one to a crystal that really has none."], "caution": "The crystal's structure or ground state is in some doubt; see the notes after the results.", "structure": {"cell": {"a": 7.443, "c": 20.691}, "sites": [["Er", "3a", 0, 0, 0], ["Pu", "3b", 0, 0, 0.5], ["I", "18f", 0.0075, 0.3299, 0.7485]], "relaxed_in": "r²SCAN+rVV10", "starting_structure": "a calculated one from the Alexandria database"}, "values": {"sites": {"Er": {"Vzz_1e21_V_per_m2": null}, "Pu": {"Vzz_1e21_V_per_m2": null}, "I": {"Vzz_1e21_V_per_m2": 21.8, "asymmetry": 0.51, "isotope": "127I", "quadrupole_coupling_size_MHz": 363, "highest_NQR_line_MHz": 104}}}, "ground_state": {"method": "r²SCAN+rVV10", "program": "our DFT code", "energy_above_hull_meV_per_atom": 58, "magnetic_order_without_4f_moments": "antiferromagnetic", "kind_of_order_is_decided_in_this_method": false}, "notes_on_the_results": {"notes": ["In 10²¹ V/m², Vzz comes out as +0.21 (asymmetry 0.71) at Er. That isn't given as a value, since the 4f electrons are frozen as a round shell, which leaves out their own gradient.", "In 10²¹ V/m², Vzz comes out as −4.97 (asymmetry 0.55) at Pu. That isn't given as a value, since the f shell may be partly filled, and this calculation can't be relied on for which of its orbitals are filled.", "By Löwdin's projections, I's p orbital along the axis of Vzz holds 1.65 electrons, and the two across it 1.81 each on average. These counts move charge from anions to cations, so they compare only between sites with like neighbours, and to about 0.03 electron. So small an imbalance says little about the gradient.", "The gradients are those of the magnetic state, whose order, uneven filling of the orbitals or slight distortion can give a site a gradient or an asymmetry that the structure's symmetry forbids. Where it makes a site's atoms differ, the largest is given. Vzz runs from +19.5 to +21.8 at I. An NQR line leaves out the hyperfine field of that order, which would split it.", "The remaining notes are on the crystal's structure and ground state.", "The ground state's moments on plutonium are the spins alone, without the orbital moments that spin–orbit coupling brings. The real moments on plutonium, and their order, may be quite different, or they may vanish.", "The magnetic order is undecided, since the lowest states are too close to rank with confidence.", "In its magnetic order, a distortion strains the crystal by up to 0.4%, which is averaged out in the structure that is given."]}, "run_times": {"this_property": ["Our DFT code, r²SCAN+rVV10 single point with electric field gradients (16 atoms, 64 k-points, spin-polarised): 4.6 min on 16 vCPUs (AMD EPYC).", "Our DFT code, r²SCAN+rVV10 single point (16 atoms, 64 k-points, spin-polarised): 12 min on 16 vCPUs (AMD EPYC).", "Together these used 4.5 vCPU-hours."]}}